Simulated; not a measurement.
{"formula": "NaLi3SiO4", "space_group": "I4_1/a", "property": "point defect", "of": {"defect": "Li on Na's site"}, "method": {"name": "HSE06 supercell at one k-point, with the atoms held where r²SCAN left them after a search in PBEsol, and corrected for its size", "program": "VASP 6.6.1, with our DFT code for the band gap and the permittivities, and pydefect 0.10.1 for the correction"}, "notes": ["Charges from +2 to −2 were calculated, in a supercell of 72 atoms whose images lie 9.9 Å apart. There, at one mean-value k-point, away from Γ, VASP relaxed 16 defect structures with PBEsol, and then, with r²SCAN, the best at each charge that the defect held. A relaxation stops, often at its first step in the second functional, once it is predicted to gain under 4 meV more in the first or 8 meV in the second, and that gain is counted. One that runs out of steps may have up to 50 meV left. The size correction (after Kumagai and Oba) uses a static permittivity of 7.4 to 8.1 by axis.", "An electron that might trap itself beside it wasn't sought.", "The remaining notes are on the crystal's structure and ground state.", "The gap in r²SCAN is typically 20 to 30% too narrow, by our tests."], "caution": "Some of these results are doubtful; see the notes after them.", "structure": {"origin_choice": 2, "cell": {"a": 10.731, "c": 12.571}, "sites": [["Na", "16f", 0.2214, 0.0136, 0.4046], ["Li", "16f", 0.0003, 0.385, 0.3212], ["Li", "16f", 0.0201, 0.092, 0.056], ["Li", "16f", 0.03, 0.0895, 0.5632], ["Si", "16f", 0.0383, 0.0691, 0.8054], ["O", "16f", 0.0397, 0.3982, 0.9138], ["O", "16f", 0.0519, 0.4234, 0.7009], ["O", "16f", 0.0829, 0.4235, 0.1834], ["O", "16f", 0.0951, 0.4138, 0.453]], "relaxed_in": "r²SCAN", "starting_structure": "a measured one from the Crystallography Open Database"}, "values": {"stable_charges": null, "transition_levels": null}, "ground_state": {"method": "r²SCAN", "program": "our DFT code", "energy_above_hull_meV_per_atom": 0, "magnetic_order": "none"}, "notes_on_the_results": {"notes": ["VASP then ran HSE06 on two of the defect's structures and on the perfect cell, with the atoms held. Those are the states that were stable in r²SCAN or might become so, and the hybrid hasn't tested any other charge. The valence-band top is the perfect cell's highest level, moved by r²SCAN's step from its k-point to the true top, and the gap of 6.5 eV is HSE06's by our DFT code.", "Its levels in HSE06 aren't settled, since the study in r²SCAN, with self-interaction taken out, traps a hole on it, and the hybrid binds it less than that study does, and by under 0.6 eV if at all, on a structure from that study.", "Counting from the valence-band top, the study from r²SCAN's energies, in the same gap, has (+1/0) at 1.07 eV. That study's energy at a charge of +1 isn't plain r²SCAN's, whose self-interaction tends to spread a carrier. The trapped hole's energy is taken from its orbital, as calculated in the same structure without that carrier. Not all of that study's levels are settled.", "These further numbers aren't settled. By HSE06's own states, at +1 and 0, (+1/0) lies 0.09 eV above the valence-band top."], "on_the_method": {"known_error": "This sort of defect wasn't checked systematically, but donors' levels deeper than 0.1 eV were 0.3 eV from measured ones on average, and anion vacancies' 0.5 eV."}}, "run_times": {"this_property": ["Our DFT code, r²SCAN single point (72 atoms, 16 k-points): 7 s on 16 vCPUs (AMD EPYC).", "Our DFT code, HSE06 single point with band energies (72 atoms, 2×2×2 k-mesh, bands at 2 k-points): 4.9 min on 16 vCPUs (AMD EPYC).", "Our DFT code, r²SCAN single point with band energies (72 atoms, 3×3×3 k-mesh, bands at 4 k-points): 11 s on 16 vCPUs (AMD EPYC).", "Our DFT code, r²SCAN DFPT Γ-point phonons, permittivity and Born charges with their ground state (72 atoms, 16 k-points, further k-points of its own for the field's response): 4.5 min on 16 vCPUs (AMD EPYC).", "pydefect, finite-size charge corrections, 23 runs: 2 to 4 s each on 4 vCPUs, summing to 67 s.", "Its runs, timed or not, include those on the perfect crystal, and the semilocal search for the defect's structures."]}}